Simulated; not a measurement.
{"formula": "BaBe(PO4)F", "space_group": "Cc", "property": "surface energy and band edges", "of": {"face": "(0 1 0)", "termination": "O, with O at 0.80 Å beneath it as cut"}, "method": {"name": "r²SCAN on a slab, with HSE06 for the band edges that are marked so", "program": "dft", "known_error": "In our tests on ten faces, ionisation energies were on average 0.4 eV off in HSE06 and 0.8 in r²SCAN, and up to 1.1 and 1.7 too low (MgO), and seven faces' affinities 0.3 and 0.4 eV off on average, and up to 0.9 and 1.2; the surface energy is untested."}, "notes": ["The cut parts groups that share a corner in the crystal, and leaves the bridging O on only one of them. Such a face may bond again in a way that wasn't found, and lie much lower.", "The band edges are the crystal's own, and leave out the face's states in the gap.", "The cut isn't flat, but goes round some atoms.", "The cut breaks 10.4 Ba–O (2.80 to 2.97 Å), 3.5 Ba–F (2.87 Å) and 3.5 Be–O (1.62 Å) bonds per nm², for the two new faces together.", "The slab is bare and stoichiometric. A learned potential (PET-OMat) chose its cut and starting positions, from which r²SCAN relaxed it, with its middle held. A reconstruction may have been missed.", "The remaining notes are on the crystal's structure and ground state.", "The gap in r²SCAN is typically 20 to 30% too narrow, by our tests."], "caution": "Some of these results are doubtful; see the notes after them.", "values": {"surface_energy_J_per_m2": 0.67, "ionisation_energy_eV": 7.65, "electron_affinity_eV": 0.57, "ionisation_energy_hse06_eV": 8.5, "electron_affinity_hse06_eV": 0.37, "gap_at_face_eV": 5.73, "filled_surface_states_above_valence_top_eV": 0.86, "empty_surface_states_below_conduction_bottom_eV": 0.49, "tensile_surface_stress_averaged_over_directions_N_per_m": 0.4, "outer_atoms_move_out_from_slab_middle_A": {"O": -0.14}}, "structure": {"cell": {"a": 6.888, "b": 6.891, "c": 9.053, "beta": 111.98}, "sites": [["Ba", "4a", 0, 0.1255, 0], ["Be", "4a", 0.0933, 0.3831, 0.6643], ["P", "4a", 0.4303, 0.1362, 0.8349], ["O", "4a", 0.0075, 0.4354, 0.8029], ["O", "4a", 0.0871, 0.2067, 0.3406], ["O", "4a", 0.2148, 0.1767, 0.7023], ["O", "4a", 0.3985, 0.1256, 0.9951], ["F", "4a", 0.2468, 0.4558, 0.153]], "relaxed_in": "r²SCAN", "starting_structure": "a measured one from the Crystallography Open Database", "slab": {"atoms": 80, "thickness_A": 17.2, "surface_cell": {"a": 6.89, "b": 9.05, "gamma": 112.0}}}, "ground_state": {"method": "r²SCAN", "program": "dft", "energy_above_hull_meV_per_atom": 0, "magnetic_order": "none"}, "notes_on_the_results": {"notes": ["Those differ slightly, which adds to the error of any difference between the runs, and can by itself fail a check.", "Relaxing moves F atoms by up to 1.3 Å, so the values are of a face that has rearranged, and may no longer end as it was cut.", "The lowest of the face's empty states lies only 1.06 eV under the vacuum level, and so may reach well outside the face.", "The gap is wider than any in our tests, so the band edges may be off by more than in those.", "The remaining notes are on the crystal's structure and ground state.", "The crystal's relaxation began in space group P1 with 16 atoms in the primitive cell, and ended within 0.03 Å of the higher symmetry of space group Cc."]}, "run_times": {"this_property": ["The learned potential PET-OMat, first guess at the structure, which DFT may not use (16 atoms): 18 s on 4 vCPUs (AMD EPYC).", "The learned potential PET-OMat, screening and relaxations of candidate slabs, 5 runs (at most 128 atoms): from 3.0 min (1 face) to 16 min (15 faces) on 16 vCPUs (AMD EPYC), summing to 37 min.", "r²SCAN relaxation in a fixed cell, 2 runs (6 k-points, cell with vacuum): 35 s (48 atoms, 6 steps) and 61 s (80 atoms, 9 steps) on 16 vCPUs (AMD EPYC).", "r²SCAN single point, 18 runs: from 6 s (32 atoms, 3×3×3 k-mesh) to 4.8 min (96 atoms, 64 k-points, cell with vacuum) on 16 vCPUs (AMD EPYC), summing to 29 min.", "r²SCAN single point, 4 runs (16 atoms): from 18 s (63 k-points) to 28 s (90 k-points) on 4 vCPUs (AMD EPYC), summing to 92 s.", "r²SCAN single point with band energies (80 atoms, 9 k-points, bands at 17 k-points, cell with vacuum): 80 s on 16 vCPUs (AMD EPYC).", "r²SCAN single point with band energies, 2 runs (16 atoms, bands at 1 k-point): 13 s (32 k-points) and 16 s (50 k-points) on 4 vCPUs (AMD EPYC).", "HSE06 single point with band energies (16 atoms, 32 k-points, bands at 3 k-points): 23 s on 16 vCPUs (AMD EPYC).", "HSE06 single point (48 atoms, 4 k-points, cell with vacuum): 50 s on 16 vCPUs (AMD EPYC).", "r²SCAN single point, 2 runs (48 atoms, cell with vacuum): 82 s (25 k-points) and 6.4 min (144 k-points) on 16 vCPUs (AMD EPYC).", "Together these used 21 vCPU-hours.", "These runs were for 7 cuts of its faces together."]}}